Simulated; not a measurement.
{"formula": "HfTe3", "space_group": "Cmcm", "property": "optical response and colour of a metal", "method": {"name": "r²SCAN+rVV10", "program": "dft", "known_error": "In our tests on 21 metals, its reflectance near 633 nm missed the measured one by 4 percentage points in the median, but by 19 to 28 in copper, TiN and AuAl₂, and in an earlier test by 38 in VN."}, "notes": ["The spectrum is that of independent particles, without local fields or spin–orbit coupling. The free electrons' damping isn't calculated, but taken as 0.1 eV. The transitions between bands are smeared by 0.1 eV, and their lifetimes, which would smooth peaks and dips, are left out.", "Local fields would change ε most for light polarised perpendicular to its layers.", "The lowest plasmon is taken as the first energy at which ε₁ rises through zero with an ε₂ under 2, or under 5 if that zero is sharp. The strongest peak of energy loss can lie far higher. Over 8 eV ε₁ often grazes zero, so the plasmon can be many eV wide, and another zero could have counted. Its energy hasn't been tested against measurement."], "caution": "The crystal's structure or ground state is in some doubt; see the notes after the results.", "structure": {"cell": {"a": 5.892, "b": 20.447, "c": 3.927}, "sites": [["Hf", "4c", 0, 0.1681, 0.25], ["Te", "4c", 0, 0.7247, 0.25], ["Te", "8g", 0.24, 0.9136, 0.25]], "relaxed_in": "r²SCAN+rVV10", "starting_structure": "a calculated one from the Alexandria database"}, "values": {"unscreened_plasma_energy_of_free_electrons_eV": 3.57, "least_unscreened_plasma_energy_over_polarisations_eV": 0.82, "polarisation_of_plasmon_and_onset": "along a", "lowest_plasmon_eV": 17.7, "interband_onset_eV": null, "reflectance_percent": {"450 nm": 30, "550 nm": 37, "633 nm": 40, "650 nm": 41}, "permittivity_at_633_nm": {"ε1": 2.8, "ε2": 7.7}, "dip_in_reflectance": {"wavelength_nm": 450, "reflectance_percent": 30}, "interband_ε2": {"0.5 eV": 12, "0.75 eV": 16, "1 eV": 15, "1.25 eV": 12, "1.5 eV": 14, "2 eV": 7.2, "3 eV": 7.2, "5 eV": 9.5}, "colour_CIELAB": {"L*": 67, "a*": 0, "b*": 7, "C*": 7}, "sunlight_absorbed_by_an_opaque_piece_percent": 58, "daylight_through_a_10_nm_film_percent": 45, "width_of_hyperbolic_range_eV": 0.02, "absorption_of_a_small_sphere_in_water_um2_per_um3": {"400 to 700 nm": 13, "700 to 1350 nm": 4.5}, "mean_interband_ε2_from_800_to_2500_nm": 13}, "ground_state": {"method": "r²SCAN+rVV10", "program": "dft", "energy_above_hull_meV_per_atom": 19, "magnetic_order": "none"}, "notes_on_the_results": {"notes": ["A reflectance is a flat surface's at normal incidence, and the colour is that of its mirror reflection in daylight. They and ε are means over polarisations. The film is free-standing, and the sunlight is AM1.5G. The sphere is far smaller than the wavelength, and a value for a range is a mean over photon energy. The dip is the lowest clear local minimum from 390 to 750 nm, and its place is only rough.", "The crystal is so anisotropic that the film is calculated from the whole tensor of ε, and not from its mean. The film's value is the daylight that passes through flat grains which are much wider than the wavelength, averaged over all their orientations, for unpolarised light that falls face on. A single crystal 10 nm thick would pass 42 to 51%, depending on its orientation. A film whose grains are far smaller than its thickness would pass 45%, by Bruggeman's effective medium. We haven't tested either model of the grains against a measured film, and grains of a size between them can give a value outside both.", "The free electrons' plasma energy is 3.57 eV (5.6 along a, 0.8 along b and 2.4 along c). The plasmon is given for light polarised along a, where the crystal conducts best. That polarisation's ε₁ first rises through zero at 2.54 eV, but with an ε₂ of 7.5 that is too damped to count as a plasmon. The lowest zero that is sharp, or has little loss, is the plasmon at 17.70 eV.", "Up to 8 eV, the mean ε₂ of the transitions between bands has local peaks of 17 at 0.9 eV and 16 at 3.7 eV. For light polarised along a, the ε₂ of the transitions between bands is already over 1 at 0.3 eV, the lowest energy that is looked at, so no onset is given. A clear window, in which it stays under 1 just above the plasmon, is looked for only where the plasmon lies under 5 eV.", "At 633 nm, by axis, ε is −7.8 + 11i along a, 9.9 + 6.3i along b and 6.3 + 5.5i along c. Depending on the polarisation, it reflects 62% along a, 32% along b and 27% along c, a contrast of 35 points.", "Between 0.5 and 5 eV, a small sphere of it in water absorbs with its most prominent peak at 2.56 eV, where its cross-section for each volume is 16 μm² per μm³ and ε is 0.19 + 7.4i for the polarisation that absorbs most. By 5 eV that cross-section has risen further, to 50. The sphere's plasmon needs ε₁ near −3.5 and a small ε₂.", "From 0.3 eV, the lowest energy that is looked at, to 2.54 eV, ε₁ is negative for one polarisation and positive for another, and that is the widest of several such stretches. But to count as hyperbolic it has to be larger in size than ε₂ in both, and no such range is 0.05 eV wide. Within that stretch it comes nearest at 0.63 eV, where ε is −34 + 28i along a, 6.4 + 5.9i along b and −6.7 + 5.7i along c.", "The remaining notes are on the crystal's structure and ground state.", "Another structure of this formula, one from the Materials Project in space group P2_1/m, lies 6 meV per atom below the crystal."]}, "run_times": {"this_property": ["r²SCAN+rVV10 single point with independent-particle optics (8 atoms, 288 k-points, 75 empty bands): 48 min on 4 vCPUs (AMD EPYC)."]}}